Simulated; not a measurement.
{"formula": "PtPb4", "space_group": "P4/nbm", "property": "relaxed structure and formation energy", "method": {"name": "r²SCAN", "program": "dft", "known_error": "On alloys and other crystals with few anions or none in our tests, it missed measured formation enthalpies by 0.05 eV per atom and volumes by 1.5% on average. Its competing phases and elements may have used one too. Put on one zero, their energies agreed within 0.13 meV per atom in nine of ten, but about one magnetic run in fifty ended in another state."}, "notes": ["A learned potential took the relaxation's first steps, and DFT finished it. No distortion of lower symmetry was looked for, except any that an order of spins or orbitals brings, so the crystal may be unstable against one.", "The hull is built from a list of measured and predicted phases of these elements, in the same method. Most of those were relaxed by a learned potential and then loosely by DFT, which in a few left the potential's cell as it was.", "In our tests the cohesive energies of 22 transition metals missed by 0.4 eV per atom on average, and a compound carries its elements' errors in proportion.", "Without spin–orbit coupling, which lowers free atoms of Tl, Pb, Bi and Po, the cohesive energy is too high.", "The states at the Fermi level are averaged over about 0.1 eV.", "The formation energy is relative to fcc Pt and fcc Pb."], "structure": {"origin_choice": 2, "cell": {"a": 6.74, "c": 6.069}, "sites": [["Pt", "2a", 0.25, 0.25, 0], ["Pb", "8m", 0.0753, 0.9247, 0.2517]], "relaxed_in": "r²SCAN", "before_relaxation": {"source": "a measured one from the Crystallography Open Database", "space_group": "P4/nbm", "origin_choice": 2, "cell": {"a": 6.664, "c": 5.978}, "sites": [["Pt", "2a", 0.25, 0.25, 0], ["Pb", "8m", 0.075, 0.925, 0.255]]}}, "values": {"formation_energy_eV_per_atom": -0.169, "energy_above_hull_meV_per_atom": 0, "cohesive_energy_eV_per_atom": 3.56, "band_gap_eV": 0.0, "states_at_fermi_level_per_eV_per_atom": 0.47, "unenhanced_sommerfeld_coefficient_mJ_per_K2_per_mol_of_atoms": 1.1, "density_g_per_cm3": 12.33, "volume_Å3_per_atom": 27.57, "magnetic_order": "none", "formation_energy_with_spin_orbit_eV_per_atom": -0.135, "band_gap_with_spin_orbit_eV": 0.0, "states_at_fermi_level_with_spin_orbit_per_eV_per_atom": 0.48, "dimensions_of_bonding": 3, "is_polar": false, "nearest_neighbours_Å": {"Pt–Pb": 2.92}, "neighbours": {"Pt": "8 Pb at 2.92 Å [square antiprism]", "Pb": "2 Pt at 2.92 Å (109° apart) and 7 Pb at 3.33 to 3.52 Å"}, "lowest_mixture_of_other_formulas": [{"formula": "PtPb2", "space_group": "Fm-3m", "share_of_atoms": 0.6, "formation_energy_eV_per_atom": -0.225, "structure_is_by_analogy": true}, {"formula": "Pb", "share_of_atoms": 0.4}], "energy_above_that_mixture_meV_per_atom": -34}, "measured": ["Measured at an unlisted temperature: a = 6.664 Å and c = 5.978 Å (Naturwissenschaften 38, 331, 1951; COD 1539051). The relaxed volume is 3.9% larger. In the measured cell, the relaxed fractional coordinates put every atom within 0.02 Å of its measured place.", "The measured superconducting critical temperature is about 2.7 K (quoted by Zhu et al., Nature Communications, 2023).", "Measured: band gap 0 eV (tetragonal, related to C16, a metal, no gap).", "Measured: volume 26.55 Å³/atom (diffraction)."], "notes_on_the_results": {"notes": ["The values with spin–orbit coupling rest on a further run, with no atom moved. All the others leave it out. In our tests on four compounds of Pb, formation energies lay 0.12 eV per atom below measured enthalpies on average without the coupling, and 0.03 below with it. The coupling's change in the states at the Fermi level is only rough, above all near a band's edge, since its tetrahedra aren't corrected for the bands' curvature.", "Another structure of this formula, one built by analogy with a form of PtSn₄, in space group Ccce, is level with the crystal, and has nearly the same volume.", "The relaxed crystal is itself among the listed phases, one from the Materials Project, and the Materials Project or the COD lists a sample in its space group.", "No moments survive from a start with parallel spins."]}, "run_times": {"relaxation_and_ground_state": ["r²SCAN single point, 4 runs (10 atoms): from 8 s (128 k-points, light settings) to 17 s (320 k-points) on 4 vCPUs (AMD EPYC), summing to 54 s.", "r²SCAN relaxation (10 atoms, 128 k-points, 5 steps): 28 s on 4 vCPUs (AMD EPYC).", "r²SCAN single point with band energies (10 atoms, 160 k-points, bands at 90 k-points): 16 s on 16 vCPUs (AMD EPYC).", "r²SCAN single point with density of states (10 atoms, 5×5×5 k-mesh, 10×10×10 k-mesh for the density of states): 11 s on 16 vCPUs (AMD EPYC).", "r²SCAN+SOC single point with density of states (10 atoms, 5×5×5 k-mesh, 10×10×10 k-mesh for the density of states): 23 s on 16 vCPUs (AMD EPYC).", "Together these used 19 vCPU-minutes."]}}